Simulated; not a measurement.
{"formula": "Sc3Hf3NbN8", "space_group": "R-3m", "property": "band gap", "method": {"name": "HSE06, without phonons or spin–orbit coupling", "program": "dft", "known_error": "In our tests HSE06 closed several narrow gaps, of up to 0.3 eV, and an optical one of 0.75 eV. A zero can also be false where the real crystal has a lower symmetry."}, "notes": ["The calculation keeps the crystal's symmetry, so it could miss a gap that needs orbitals or charges to order, or atoms to pair."], "values": {"band_gap_eV": 0.0}, "structure": {"cell": {"a": 6.331, "c": 15.558}, "sites": [["Sc", "9d", 0.5, 0, 0.5], ["Hf", "9e", 0.5, 0, 0], ["Nb", "3a", 0, 0, 0], ["N", "6c", 0, 0, 0.2514], ["N", "18h", 0.1591, 0.8409, 0.0769]], "relaxed_in": "r²SCAN", "starting_structure": "a calculated one from the Alexandria database"}, "ground_state": {"method": "r²SCAN", "program": "dft", "energy_above_hull_meV_per_atom": 75, "band_gap_eV": 0.0, "band_gap_with_spin_orbit_eV": 0.0, "magnetic_order": "none"}, "run_times": {"this_property": ["HSE06 single point with band energies (15 atoms, 108 k-points, bands at 8 k-points): 43 s on 16 vCPUs (AMD EPYC).", "HSE06 single point (15 atoms, 108 k-points): 39 s on 16 vCPUs (Intel Xeon).", "Together these used 22 vCPU-minutes."]}}